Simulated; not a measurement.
{"formula": "SrNiCuGe2", "space_group": "I-4m2", "property": "Bader charges", "method": {"name": "r²SCAN, with Bader's analysis of the density", "program": "our DFT code", "known_error": "In our tests on over 100 crystals, our DFT code's and VASP's mean charges of an element differed by 0.01 e in the median, and by about 0.3 e at most, in perchlorates, where our DFT code's match a calculation with all the electrons."}, "notes": ["A Bader charge is not an oxidation state: in a salt it's usually smaller, and in an alloy it also counts how the atoms share the space.", "Our own script averages the atoms' charges, and gives any maximum of the density on a bond between two like atoms of a non-metal or metalloid to those atoms.", "Electrons between the atoms, as in an electride, count as an atom's unless the density has a maximum there."], "structure": {"cell": {"a": 4.213, "c": 10.16}, "sites": [["Sr", "2a", 0, 0, 0], ["Ni", "2c", 0, 0.5, 0.25], ["Cu", "2d", 0, 0.5, 0.75], ["Ge", "4e", 0, 0, 0.3652]], "relaxed_in": "r²SCAN", "starting_structure": "a calculated one from the Open Quantum Materials Database"}, "values": {"mean_charges_e": {"Sr": 1.38, "Ni": -0.27, "Cu": -0.16, "Ge": -0.47}, "mean_basin_volumes_Å3": {"Sr": 17.7, "Ni": 15.4, "Cu": 15.0, "Ge": 21.0}}, "ground_state": {"method": "r²SCAN", "program": "our DFT code", "energy_above_hull_meV_per_atom": 24, "magnetic_order": "none"}, "run_times": {"this_property": ["Our DFT code, r²SCAN single point with Bader charges (5 atoms, 972 k-points): 30 s on 4 vCPUs (AMD EPYC)."]}}